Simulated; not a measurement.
{"formula": "LaCuSeS", "space_group": "P2_1/c", "property": "electronic permittivity and Born charges", "method": {"name": "HSE06 perturbation theory, with the ions held, on the structure from r²SCAN", "program": "dft", "known_error": "In our tests of HSE06 on 19 crystals without moments, the electronic permittivity was typically 2% from the measured one, and at worst 35% too low."}, "notes": ["The indices and the reflectance, at normal incidence, hold well below the gap and above the vibrations, and the polarisability is by Clausius and Mossotti's relation. A single permittivity is a mean over directions, and the single index and the reflectance follow from the mean electronic permittivity. The principal indices are listed lowest first, and the birefringence is their spread.", "Tensors have x along a and y in the plane of a and b, and a Born tensor is that of the atom at its site's listed position, with a row for each direction of the field.", "The structure's stability wasn't tested in HSE06.", "The remaining notes are on the crystal's structure and ground state.", "r²SCAN puts Cu's and Ag's filled d levels too high, so such a compound's gap is typically 0.6 to 1.1 eV too narrow, and can close."], "caution": "Some of these results are doubtful; see the notes after them.", "structure": {"cell": {"a": 6.519, "b": 7.499, "c": 7.166, "beta": 96.47}, "sites": [["La", "4e", 0.1724, 0.0437, 0.2898], ["Cu", "4e", 0.4302, 0.6626, 0.4551], ["Se", "4e", 0.396, 0.1101, 0.7237], ["S", "4e", 0.0935, 0.7267, 0.4999]], "relaxed_in": "r²SCAN", "starting_structure": "a guess, made by putting other elements into another crystal's structure, and relaxing or resizing it with learned potentials"}, "values": {"electronic_permittivity": 8.05, "refractive_index": 2.84, "principal_refractive_indices": [2.766, 2.868, 2.875], "birefringence": 0.109, "reflectance_below_the_gap": 0.229, "electronic_polarisability_Å3_per_formula_unit": 14.6, "electronic_permittivity_tensor": [[7.65, 0, 0.02], [0, 8.22, 0], [0.02, 0, 8.26]], "born_charges_e": [{"site": "La", "mean": 4.38, "tensor": [[4.25, -0.13, 0.03], [-0.2, 4.75, -0.03], [0.1, 0.3, 4.15]]}, {"site": "Cu", "mean": 0.81, "tensor": [[0.49, 0.08, 0.04], [0.12, 0.85, 0.22], [0.05, 0.12, 1.09]]}, {"site": "Se", "mean": -2.5, "tensor": [[-2.34, 0.43, -0.16], [0.54, -2.55, 0.11], [-0.14, 0.04, -2.62]]}, {"site": "S", "mean": -2.69, "tensor": [[-2.4, 0.1, 0.09], [0.05, -3.05, 0.26], [-0.01, 0.31, -2.61]]}]}, "ground_state": {"method": "r²SCAN", "program": "dft", "energy_above_hull_meV_per_atom": 0, "magnetic_order": "none"}, "notes_on_the_results": {"notes": ["Those differ slightly, which adds to the error of any difference between the runs, and can by itself fail a check.", "The field's first k-mesh was too coarse, so HSE06's response is from a finer one.", "Where the gap without exact exchange is narrow or closed, as it is here, HSE06's electronic permittivity can be far off."]}, "run_times": {"this_property": ["HSE06 single point (16 atoms, 24 k-points): 39 s on 16 vCPUs (Intel Xeon).", "HSE06 DFPT permittivity and Born charges with their ground state (16 atoms, 24 k-points): 23 min on 32 vCPUs (Intel Xeon).", "r²SCAN DFPT permittivity and Born charges with their ground state (16 atoms, 24 k-points): 2.4 min on 16 vCPUs (Intel Xeon).", "r²SCAN DFPT permittivity and Born charges with their ground state (16 atoms, 72 k-points, 252-point k-mesh for the density and further k-points of its own for the field's response): 4.5 min on 16 vCPUs (AMD EPYC).", "HSE06 DFPT permittivity and Born charges with their ground state (16 atoms, 90 k-points, further k-points of its own for the field's response): 9.5 min on 32 vCPUs (Intel Xeon).", "Together these used 19 vCPU-hours."]}}